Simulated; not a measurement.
{"formula": "LaMg2Sb2", "space_group": "P-3m1", "property": "optical response and colour of a metal", "method": {"name": "r²SCAN+rVV10", "program": "dft", "known_error": "In our tests on 21 metals, its reflectance near 633 nm missed the measured one by 4 percentage points in the median, but by 19 to 28 in copper, TiN and AuAl₂, and in an earlier test by 38 in VN."}, "notes": ["The spectrum is that of independent particles, without local fields or spin–orbit coupling. The free electrons' damping isn't calculated, but taken as 0.1 eV. The transitions between bands are smeared by 0.1 eV, and their lifetimes, which would smooth peaks and dips, are left out.", "A reflectance is a flat surface's at normal incidence, and the colour is that of its mirror reflection in daylight. They and ε are means over polarisations. The film is free-standing and has that mean ε, and the sunlight is AM1.5G. The sphere is far smaller than the wavelength, and a value for a range is a mean over photon energy.", "r²SCAN+rVV10 misplaces the f levels of La, so the transitions from or to them are unreliable.", "The lowest plasmon is taken as the first energy at which ε₁ rises through zero with an ε₂ under 2, or under 5 if that zero is sharp. The strongest peak of energy loss can lie far higher. Over 8 eV ε₁ often grazes zero, so the plasmon can be many eV wide, and another zero could have counted. Its energy hasn't been tested against measurement."], "values": {"unscreened_plasma_energy_of_free_electrons_eV": 3.24, "least_unscreened_plasma_energy_over_polarisations_eV": 1.02, "polarisation_of_plasmon_and_onset": "across c", "lowest_plasmon_eV": 13.27, "interband_onset_eV": 0.34, "reflectance_percent": {"450 nm": 38, "550 nm": 37, "633 nm": 31, "650 nm": 30}, "permittivity_at_633_nm": {"ε1": 11, "ε2": 4.6}, "interband_ε2": {"0.5 eV": 1.8, "0.75 eV": 3.8, "1 eV": 11, "1.25 eV": 3.6, "1.5 eV": 3.4, "2 eV": 4.9, "3 eV": 11, "5 eV": 11}, "colour_CIELAB": {"L*": 67, "a*": -5, "b*": -3, "C*": 6}, "sunlight_absorbed_by_an_opaque_piece_percent": 63, "daylight_through_a_10_nm_film_percent": 42, "width_of_hyperbolic_range_eV": 0.6, "absorption_of_a_small_sphere_in_water_um2_per_um3": {"400 to 700 nm": 8.6, "700 to 1350 nm": 9.4}, "mean_interband_ε2_from_800_to_2500_nm": 4.9}, "structure": {"cell": {"a": 4.672, "c": 7.61}, "sites": [["La", "1a", 0, 0, 0], ["Mg", "2d", "1/3", "2/3", 0.3644], ["Sb", "2d", "1/3", "2/3", 0.7455]], "relaxed_in": "r²SCAN+rVV10", "starting_structure": "a calculated one from the Alexandria database"}, "ground_state": {"method": "r²SCAN+rVV10", "program": "dft", "energy_above_hull_meV_per_atom": 0, "magnetic_order": "none"}, "notes_on_the_results": {"notes": ["The free electrons' plasma energy is 3.24 eV (3.9 across c and 1.0 along c). The plasmon is given for light polarised across c, where the crystal conducts best. That polarisation's ε₁ first rises through zero at 1.19 eV, but with an ε₂ of 3.8 that is too damped to count as a plasmon. With such a loss a zero counts only if its width is under a fifth of its energy, and this one's width is 0.37 eV. The lowest zero that is sharp, or has little loss, is the plasmon at 13.27 eV.", "Up to 8 eV, the mean ε₂ of the transitions between bands has local peaks of 11 at 1.0 eV and 17 at 4.1 eV. For light polarised across c, the ε₂ of the transitions between bands first reaches 1 at 0.34 eV. A clear window, in which it stays under 1 just above the plasmon, is looked for only where the plasmon lies under 5 eV.", "At 633 nm, depending on the polarisation, it reflects 29% across c and 37% along c, a contrast of 8 points.", "Between 0.5 and 5 eV, a small sphere of it in water absorbs with its most prominent peak at 1.12 eV, where its cross-section for each volume is 17 μm² per μm³ and ε is −1.4 + 4.5i for the polarisation that absorbs most. By 5 eV that cross-section has risen further, to 48. The sphere's plasmon needs ε₁ near −3.5 and a small ε₂.", "From 0.3 eV, the lowest energy that is looked at, to 0.90 eV the crystal is hyperbolic: ε₁ is negative for one polarisation and positive for another, and in both larger in size than ε₂. The loss matters least at 0.49 eV, where ε is −48 + 14i across c and 17 + 2.5i along c. Its upper end is set by the negative ε₁, and just beyond it ε is −5.4 + 5.5i across c."]}, "run_times": {"this_property": ["r²SCAN+rVV10 single point with independent-particle optics (5 atoms, 450 k-points, 83 bands, k·p interpolation between the k-points): 48 s on 4 vCPUs (AMD EPYC)."]}}